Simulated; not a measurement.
{"formula": "K7LiSi8", "space_group": "Pa-3", "property": "Bader charges", "method": {"name": "r²SCAN, with Bader's analysis of the density", "program": "our DFT code", "known_error": "In our tests on over 100 crystals, our DFT code's and VASP's mean charges of an element differed by 0.01 e in the median, and by about 0.3 e at most, in perchlorates, where our DFT code's match a calculation with all the electrons."}, "notes": ["Sites are numbered by element in the order of the structure's list, and are given only where an element's atoms differ by 0.05 e or more.", "A Bader charge is not an oxidation state: in a salt it's usually smaller, and in an alloy it also counts how the atoms share the space.", "Our own script averages the atoms' charges, and gives any maximum of the density on a bond between two like atoms of a non-metal or metalloid to those atoms.", "The remaining notes are on the crystal's structure and ground state.", "The gap in r²SCAN is typically 20 to 30% too narrow, by our tests."], "values": {"mean_charges_e": {"K": 0.76, "Li": 0.86, "Si": -0.78}, "charges_of_unlike_sites_e": {"K1": 0.81, "K2": 0.76, "Si1": -0.69, "Si2": -0.8}, "mean_basin_volumes_Å3": {"K": 24.5, "Li": 3.9, "Si": 39.0}}, "structure": {"cell": {"a": 12.494}, "sites": [["K", "4a", 0, 0, 0], ["K", "24d", 0.0432, 0.226, 0.3107], ["Li", "4b", 0.5, 0.5, 0.5], ["Si", "8c", 0.3043, 0.3043, 0.3043], ["Si", "24d", 0.0534, 0.6983, 0.9318]], "relaxed_in": "r²SCAN", "starting_structure": "a calculated one from the Materials Project"}, "ground_state": {"method": "r²SCAN", "program": "our DFT code", "energy_above_hull_meV_per_atom": 0, "magnetic_order": "none"}, "run_times": {"this_property": ["Our DFT code, r²SCAN single point with Bader charges (64 atoms, 3×3×3 k-mesh): 29 s on 16 vCPUs (AMD EPYC)."]}}